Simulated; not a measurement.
{"formula": "Sn2SeI2", "space_group": "R-3m", "property": "spin–orbit splittings at the band edges", "method": {"name": "r²SCAN with spin–orbit coupling", "program": "dft", "known_error": "In our tests on 11 semiconductors with no atom heavier than tellurium, r²SCAN's split-off energies were typically 5% under the measured ones (in Carrier and Wei, arXiv:cond-mat/0403409), while its gaps are usually too narrow, and its spin splittings have had only one test against measurement (Sakano et al., arXiv:1205.3005)."}, "notes": ["The bands, and so the gap, were made self-consistent with spin–orbit coupling, with no atom moved.", "The crystal has an inversion, which with time reversal keeps every level twofold, so no band's spins are split.", "The remaining notes are on the crystal's structure and ground state.", "With spin–orbit coupling a gap in r²SCAN+rVV10 is usually too narrow, so it needn't be nearer the real one than the gap without."], "caution": "The crystal's structure or ground state is in some doubt; see the notes after the results.", "structure": {"cell": {"a": 4.359, "c": 31.584}, "sites": [["Sn", "6c", 0, 0, 0.3862], ["Se", "3a", 0, 0, 0], ["I", "6c", 0, 0, 0.2193]], "relaxed_in": "r²SCAN+rVV10", "starting_structure": "a calculated one, made by putting other elements into a structure from the Materials Project or the Crystallography Open Database and relaxing it with the learned potential PET-OMat"}, "values": {"r²SCAN_gap_without_the_coupling_eV": 0.86, "r²SCAN_gap_with_the_coupling_eV": 0.74, "valence_top_at": "Γ", "conduction_bottom_at": "Γ", "valence_spin_splitting_meV": 0, "valence_spin_splitting_coefficient_α_eV_Å": 0, "conduction_spin_splitting_meV": 0, "conduction_spin_splitting_coefficient_α_eV_Å": 0}, "ground_state": {"method": "r²SCAN+rVV10", "program": "dft", "energy_above_hull_meV_per_atom": 29, "magnetic_order": "none"}, "notes_on_the_results": {"notes": ["Without the coupling, the conduction edge at Γ has three levels within 786 meV. With it, the second pair of levels there lies 742 meV higher than the first, and the third 1.07 eV higher. The closest fit to one threefold level has a split-off energy of 554 meV. That doesn't count as a value, since levels so far apart may be unrelated, and fit by chance.", "Without the coupling, the valence edge isn't a threefold level that lies clear of the other bands, so it gets no split-off energy.", "The remaining notes are on the crystal's structure and ground state.", "At its size, the gap in r²SCAN+rVV10 is typically 20 to 40% too narrow, by our tests, and can be under half the real one."]}, "run_times": {"this_property": ["r²SCAN single point, 2 runs (5 atoms): 4 s (64 k-points) and 11 s (338 k-points) on 4 vCPUs.", "r²SCAN single point with band energies, 2 runs (5 atoms, 144 k-points): 9 s (bands at 14 k-points) and 10 s (bands at 94 k-points) on 4 vCPUs.", "r²SCAN+SOC single point with band energies (5 atoms, 100 k-points, with a search for the band edges over many further k-points): 5 s on 16 vCPUs (AMD EPYC).", "Together these used 3.6 vCPU-minutes."]}}